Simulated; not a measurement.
{"formula": "Co5Ir", "space_group": "C2/m", "property": "surface energy and work function", "of": {"face": "(0 0 1)", "terminations": ["Co, with Co at 0.95 Å and Co at 1.79 Å beneath it as cut", "Ir, with Co at 0.95 Å beneath it as cut"]}, "method": {"name": "r²SCAN on a slab", "program": "dft", "known_error": "In our r²SCAN tests on four faces of Fe and Ni, work functions were 0.25 to 1.0 eV too low, and Fe's mean surface energy matched measurement; other magnets' are untested."}, "notes": ["The slab was started in the crystal's magnetic order, and no other was tried at the face.", "The surface stress is rough: in our test on one face of a metal, it went from 0.8 to 1.9 N/m with the mesh and the thickness.", "The moments are sizes, for each element's outermost atoms, however deep those lie. Each is within a sphere whose radius is about 0.4 of its atom's shortest bond, so a change in that bond at the face changes the value by that alone.", "The cut breaks 46.7 Co–Ir (2.53 to 2.88 Å) and 15.6 Co–Co (2.47 Å) bonds per nm², for the two new faces together.", "The slab's two sides differ, so its energy and stress are their means, and any pair of numbers is in the order of the terminations.", "The slab is bare and stoichiometric. A learned potential (PET-OMat) chose its cut and starting positions, from which r²SCAN relaxed it, with its middle held. A reconstruction may have been missed, and no other thickness was tried.", "The values leave out spin–orbit coupling.", "The remaining notes are on the crystal's structure and ground state.", "r²SCAN puts the magnetic metals Cr, Fe and Co too low in energy beside many of their compounds, so one that has been made can seem unstable, most of all where that element is among its competing phases.", "The magnetic orders were compared without spin–orbit coupling, which is strong on Ir, and can change which is lowest.", "r²SCAN can give a metal moments that are too large, or that the real one lacks, and can choose the wrong order."], "structure": {"cell": {"a": 9.059, "b": 2.834, "c": 5.769, "beta": 108.41}, "sites": [["Co", "2a", 0, 0, 0], ["Co", "4i", 0.3236, 0, 0.6739], ["Co", "4i", 0.3316, 0, 0.1523], ["Ir", "2c", 0, 0, 0.5]], "relaxed_in": "r²SCAN", "starting_structure": "a calculated one from the Alexandria database", "slab": {"atoms": 18, "thickness_A": 16.4, "surface_cell": {"a": 2.83, "b": 4.75, "gamma": 107.4}}}, "values": {"mean_surface_energy_J_per_m2": 2.79, "work_function_eV": [4.26, 4.9], "mean_tensile_surface_stress_averaged_over_directions_N_per_m": 3.4, "outer_atoms_move_out_from_slab_middle_A": [{"Co": -0.2}, {"Ir": -0.11}], "moment_within_spheres_of_topmost_atoms_μB": [{"Co": 2.1, "Ir": 0.78}, {"Co": 2.2, "Ir": 1.0}], "their_moment_within_spheres_in_the_crystal_μB": [{"Co": 2.1, "Ir": 0.8}, {"Co": 2.1, "Ir": 0.8}]}, "ground_state": {"method": "r²SCAN", "program": "dft", "energy_above_hull_meV_per_atom": 10, "magnetic_order": "ferromagnetic"}, "notes_on_the_results": {"notes": ["Another cut of this face gives 2.7 J/m².", "The remaining notes are on the crystal's structure and ground state.", "The crystal's relaxation began in space group Cm with 6 atoms in the primitive cell, and ended within 0.03 Å of the higher symmetry of space group C2/m."]}, "run_times": {"this_property": ["The learned potential PET-OMat, first guess at the structure, which DFT may not use (6 atoms): 10 s on 4 vCPUs (AMD EPYC).", "The learned potential PET-OMat, screening and relaxations of candidate slabs, 3 runs (at most 96 atoms): from 42 s (1 face) to 2.8 min (14 faces) on 16 vCPUs (AMD EPYC), summing to 4.3 min.", "r²SCAN relaxation in a fixed cell, 4 runs (spin-polarised, cell with vacuum): from 2.4 min (36 atoms, 52 k-points, 6 steps) to 3.9 min (42 atoms, 42 k-points, 5 steps) on 16 vCPUs (AMD EPYC), summing to 12 min.", "r²SCAN single point, 8 runs (spin-polarised): from 42 s (12 atoms, 1,440 k-points) to 3.8 min (42 atoms, 90 k-points, cell with vacuum) on 16 vCPUs (AMD EPYC), summing to 15 min.", "Together these used 8.5 vCPU-hours.", "These runs were for 4 cuts of its faces together."]}}